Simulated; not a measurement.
{"formula": "Sc6TeO12", "space_group": "R-3", "property": "point defect", "of": {"defect": "interstitial Sc"}, "method": {"name": "HSE06 supercell at one k-point, with the atoms held where r²SCAN left them after a search in PBEsol, and corrected for its size", "program": "VASP 6.6.1, with our DFT code for the band gap and the permittivities, and pydefect 0.10.1 for the correction"}, "notes": ["Charges from +3 to +1 were calculated, in a supercell of 114 atoms whose images lie 11.1 Å apart. There, at one mean-value k-point, away from Γ, VASP relaxed eight defect structures with PBEsol, and then, with r²SCAN, the best at each charge that the defect held. A relaxation stops, often at its first step in the second functional, once it is predicted to gain under 4 meV more in the first or 8 meV in the second, and that gain is counted. One that runs out of steps may have up to 50 meV left. The size correction (after Kumagai and Oba) uses a static permittivity of 17.1 to 18.2 by axis.", "Where Sc has a partly filled d or f shell, its levels are less sure, since its structures and spins come from semilocal functionals, and a hybrid too can misplace such a shell.", "Only its likeliest places were calculated, so a lower one may have been missed. Only the nearest neighbours are listed, so longer bonds may be left out.", "The remaining notes are on the crystal's structure and ground state.", "The gap in r²SCAN is typically 20 to 30% too narrow, by our tests."], "caution": "Some of these results are doubtful; see the notes after them.", "structure": {"cell": {"a": 9.253, "c": 8.734}, "sites": [["Sc", "18f", 0.0342, 0.2491, 0.64], ["Te", "3a", 0, 0, 0], ["O", "18f", 0.0252, 0.2182, 0.3959], ["O", "18f", 0.0286, 0.1881, 0.8821]], "relaxed_in": "r²SCAN", "starting_structure": "a calculated one from the Materials Cloud three-dimensional crystals database, as copied in the data set Massive Atomic Diversity"}, "values": {"host_band_gap_eV": 5.4, "stable_charges": null, "transition_levels": [{"charges": "+3/+1", "above_valence_band_eV": 3.4, "below_conduction_band_eV": 2.0}, {"charges": "+1/0", "above_valence_band_eV": null, "below_conduction_band_eV": null}]}, "ground_state": {"method": "r²SCAN", "program": "our DFT code", "energy_above_hull_meV_per_atom": 0, "magnetic_order": "none"}, "notes_on_the_results": {"notes": ["VASP then ran HSE06 on four of the defect's structures and on the perfect cell, with the atoms held. Those are the states that were stable in r²SCAN or might become so, with any other spin that lay lowest in PBEsol but that neither of the two could hold, and the hybrid hasn't tested any other charge. The valence-band top is the perfect cell's highest level, moved by r²SCAN's step from its k-point to the true top, and the gap of 5.4 eV is HSE06's by our DFT code. These values leave out spin–orbit coupling, which hardly changes the ground state's gap.", "The study in r²SCAN has these doubts. No charge more negative than +1 was calculated. The defect may rearrange again to take more carriers, so which of those are stable isn't known. The hybrid ran only on its structures, so a level beside a charge of 0 isn't settled here either.", "As the Fermi level rises through the gap, the defect's charge seems to go from +3 to +1, then 0. (+3/+1) lies 3.40 eV above the valence-band top and 2.00 eV below the conduction-band bottom. It takes more than one electron at once (negative U), and there the charge +2 lies 0.46 eV higher. (+1/0) isn't settled: at a charge of 0, its electron might trap itself in so polar a crystal, and no distortion that would trap it was calculated. It isn't known whether the defect can turn negative.", "Counting from the valence-band top, the study from r²SCAN's energies, in the same gap, has (+3/+1) at 3.39 eV; (+1/0) not settled. Not all of that study's levels are settled.", "At a charge of +3, it has 6 O at 2.04 Å. At a charge of +1, it has 6 O at 2.10 to 2.15 Å and 1 Te at 2.52 Å.", "HSE06 often makes so wide a gap too narrow, by a few tenths of an eV or, in the widest, by over 2 eV, so levels may lie further from one edge or both than is given, and one just inside the true gap may be missed."], "on_the_method": {"known_error": "This sort of defect wasn't checked systematically, but donors' levels deeper than 0.1 eV were 0.3 eV from measured ones on average, and anion vacancies' 0.5 eV."}}, "run_times": {"this_property": ["Our DFT code, HSE06 single point with band energies (19 atoms, 3×3×3 k-mesh, bands at 5 k-points): 76 s on 16 vCPUs (AMD EPYC).", "Our DFT code, r²SCAN single point with band energies (19 atoms, 100 k-points, bands at 4 k-points): 11 s on 4 vCPUs (AMD EPYC).", "Our DFT code, r²SCAN DFPT Γ-point phonons, permittivity and Born charges with their ground state (19 atoms, 54 k-points, further k-points of its own for the field's response): 33 s on 16 vCPUs (AMD EPYC).", "pydefect, finite-size charge corrections, 19 runs: 2 to 4 s each on 4 vCPUs, summing to 50 s.", "Its runs, timed or not, include those on the perfect crystal, and the semilocal search for the defect's structures."]}}